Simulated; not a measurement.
{"formula": "C20H10Cl2N2O2", "space_group": "P-1", "property": "band gap under pressure", "method": {"name": "r²SCAN+rVV10, from cells of slightly less and more volume with the shape and atoms relaxed, at 0 K", "program": "dft", "known_error": "In our tests of r²SCAN on nine mostly stiff crystals without moments, the gap's dE/d ln V was on average 1.0 eV from the measured one and its dE/dP 7 meV per GPa, though a soft crystal's error per GPa can be many times that."}, "notes": ["Its molecules, chains or layers are only weakly bound to one another, so the modulus, and any slope per GPa, is rough."], "caution": "Some of these results are doubtful; see the notes after them.", "structure": {"cell": {"a": 3.732, "b": 5.75, "c": 16.685, "alpha": 84.47, "beta": 83.89, "gamma": 90.22}, "sites": [["C", "2i", 0.0182, 0.4104, 0.2245], ["C", "2i", 0.0617, 0.3178, 0.3039], ["C", "2i", 0.0581, 0.5663, 0.6303], ["C", "2i", 0.0717, 0.3959, 0.076], ["C", "2i", 0.1071, 0.3868, 0.9307], ["C", "2i", 0.1529, 0.2896, 0.1553], ["C", "2i", 0.1554, 0.3726, 0.7871], ["C", "2i", 0.1739, 0.2861, 0.0068], ["C", "2i", 0.2212, 0.3488, 0.6442], ["C", "2i", 0.2704, 0.25, 0.7204], ["H", "2i", 0.0257, 0.6383, 0.5692], ["H", "2i", 0.1922, 0.1508, 0.3126], ["H", "2i", 0.3094, 0.1203, 0.0134], ["H", "2i", 0.3505, 0.1259, 0.8674], ["H", "2i", 0.4003, 0.0835, 0.7305], ["O", "2i", 0.3312, 0.1075, 0.1621], ["N", "2i", 0.2135, 0.2793, 0.8627], ["Cl", "2i", 0.3731, 0.2, 0.5618]], "relaxed_in": "r²SCAN+rVV10", "starting_structure": "a measured one from the Crystallography Open Database"}, "values": {"gap_slope_with_pressure_meV_per_GPa": -37.2, "gap_slope_with_log_volume_eV": 0.6, "least_direct_gap_slope_with_log_volume_eV": 0.13, "hydrostatic_bulk_modulus_GPa": 16.2}, "ground_state": {"method": "r²SCAN+rVV10", "program": "dft", "energy_above_hull_meV_per_atom": 244, "band_gap_eV": 1.48, "magnetic_order": "none"}, "notes_on_the_results": {"notes": ["With 2% less and more volume (steps of 0.02 in ln V), and the shape and atoms relaxed, the pressure changes by +0.35 and −0.29 GPa, which is a bulk modulus of 16.2 GPa. Each 1% of volume changes a by 0.44%, b by 0.32% and c by 0.21%, and the angles too.", "The r²SCAN+rVV10 gap changes by −11 meV when squeezed and by +13 meV when stretched, so dE/d ln V is 0.60 eV and dE/dP is −37.2 meV per GPa.", "The least direct gap changes by −2 meV when squeezed and by +4 meV when stretched, so its dE/d ln V is 0.13 eV and its dE/dP is −8.0 meV per GPa.", "A slope of under 1 eV in the volume is within the method's error, so even its sign is unsure.", "The remaining notes are on the crystal's structure and ground state.", "In our tests on crystals of molecules, so narrow a gap in r²SCAN+rVV10 was typically 25 to 40% narrower than HSE06's, which may itself be too narrow."]}, "run_times": {"this_property": ["r²SCAN+rVV10 relaxation in a fixed cell, 11 runs (36 atoms, 120 k-points): from 16 s (1 step) to 95 s (8 steps) on 16 vCPUs, summing to 6.4 min.", "r²SCAN+rVV10 single point with band energies, 3 runs (36 atoms, 30 k-points, bands at 59 k-points): 8 to 22 s each on 16 vCPUs, summing to 43 s.", "Together these used 1.9 vCPU-hours."]}}